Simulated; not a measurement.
{"formula": "CaMgSi", "space_group": "Pnma", "property": "sound speeds, the Debye temperature, and rough estimates of the thermal conductivity", "method": {"name": "Christoffel's equation for sound, starting from the crystal as relaxed in BEEF-vdW", "program": "VASP 6.6.1", "run_in": "BEEF-vdW", "by_quantity": ["Debye temperature, longitudinal speed of sound, transverse speed of sound: BEEF-vdW, from the elastic constants"], "in_general": "The elastic constants, from strained cells in the ground state's own method, give the speeds and the Debye temperature. Cahill's model gives the conductivity of a glass, and Slack's formula a rough one for the crystal, with no scattering calculated and the anharmonicity guessed from Poisson's ratio. In our test on 51 measured crystals, with r²SCAN's elastic constants, Slack's was typically off by a factor of 2.6, either way. The ground state's own program gives the stresses. Our own scripts fit the elastic constants to them, and apply the published formulas."}, "values": {"longitudinal_sound_speed_of_a_polycrystal_in_km/s": 6.81, "shear_sound_speed_of_a_polycrystal_in_km/s": 4.27, "Debye_mean_of_the_sound_speeds_in_km/s": 4.69, "highest_sound_speed_in_any_direction_in_km/s": 7.22, "lowest_sound_speed_in_any_direction_in_km/s": 3.8, "acoustic_impedance_of_a_polycrystal_in_MRayl": 15.2, "Debye_temperature_from_the_elastic_constants_in_K": 491, "least_lattice_thermal_conductivity_at_300_K_by_Cahill's_model_in_W/(m_K)": 0.91, "lattice_thermal_conductivity_at_300_K_by_Slack's_formula_in_W/(m_K)": null}, "structure": {"cell": {"a": 7.472, "b": 4.436, "c": 8.318}, "sites": [["Ca", "4c", 0.0198, 0.25, 0.1804], ["Mg", "4c", 0.1438, 0.25, 0.5635], ["Si", "4c", 0.2693, 0.25, 0.8849]], "relaxed_in": "BEEF-vdW", "starting_structure": "a measured one from the Crystallography Open Database"}, "notes_on_the_results": {"notes": ["Sound, from the elastic constants by VASP's BEEF-vdW: in a polycrystal 6.81 km/s lengthwise and 4.27 in shear, from a bulk modulus of 49.3 GPa, a shear modulus of 40.6 GPa and a density of 2.23 g/cm³. Its acoustic impedance is 15.2 MRayl.", "The three waves' speeds in km/s are 6.87, 4.31 and 4.18 along a; 7.02, 4.65 and 4.31 along b; 6.25, 4.65 and 4.18 along c. Over all directions they range from 3.80 to 7.22.", "Debye temperature: 491 K, from a mean speed of 4.69 km/s, which is over the single crystal's directions and weights the slowest waves most.", "Cahill's model gives 0.91 W/(m K) at 300 K for the conductivity that its lattice would have as a glass, which is roughly the least that it could have.", "In BEEF-vdW it is a metal, whose electrons carry and scatter heat, so Slack's estimate is left out."]}, "run_times": {"this_calculation": ["The learned potential PET-OMat, finite-difference Hessian to precondition DFT's relaxation, 6 runs (12 atoms): 7 to 8 s each on 4 vCPUs (Intel Xeon), summing to 46 s.", "VASP, BEEF-vdW relaxation in a fixed cell for the elastic constants, 6 runs (12 atoms, 728 k-points): from 20 min (5 steps) to 36 min (4 steps) on 16 vCPUs (AMD EPYC), summing to 2.8 h.", "Together these used 45 vCPU-hours."]}}